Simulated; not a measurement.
{"formula": "YMgPd6", "space_group": "P4/mmm", "property": "optical response and colour of a metal", "method": {"name": "r²SCAN", "program": "dft", "known_error": "In our tests on 21 metals, its reflectance near 633 nm missed the measured one by 4 percentage points in the median, but by 19 to 28 in copper, TiN and AuAl₂, and in an earlier test by 38 in VN."}, "notes": ["The spectrum is that of independent particles, without local fields or spin–orbit coupling. The free electrons' damping isn't calculated, but taken as 0.1 eV. The transitions between bands are smeared by 0.1 eV, and their lifetimes, which would smooth peaks and dips, are left out.", "A reflectance is a flat surface's at normal incidence, and the colour is that of its mirror reflection in daylight. They and ε are means over polarisations. The film is free-standing and has that mean ε, and the sunlight is AM1.5G. The sphere is far smaller than the wavelength, and a value for a range is a mean over photon energy. The dip is the lowest clear local minimum from 390 to 750 nm, and its place is only rough.", "The lowest plasmon is taken as the first energy at which ε₁ rises through zero with an ε₂ under 2, or under 5 if that zero is sharp. The strongest peak of energy loss can lie far higher. Over 8 eV ε₁ often grazes zero, so the plasmon can be many eV wide, and another zero could have counted. Its energy hasn't been tested against measurement."], "structure": {"cell": {"a": 4.044, "c": 7.936}, "sites": [["Y", "1a", 0, 0, 0], ["Mg", "1b", 0, 0, 0.5], ["Pd", "1c", 0.5, 0.5, 0], ["Pd", "1d", 0.5, 0.5, 0.5], ["Pd", "4i", 0, 0.5, 0.2615]], "relaxed_in": "r²SCAN", "starting_structure": "a calculated one from the Alexandria database"}, "values": {"unscreened_plasma_energy_of_free_electrons_eV": 4.54, "polarisation_of_plasmon_and_onset": "none, as they are those of the mean ε", "lowest_plasmon_eV": 8.38, "interband_onset_eV": null, "reflectance_percent": {"450 nm": 58, "550 nm": 52, "633 nm": 45, "650 nm": 46}, "permittivity_at_633_nm": {"ε1": 4.5, "ε2": 16}, "dip_in_reflectance": {"wavelength_nm": 610, "reflectance_percent": 45}, "interband_ε2": {"0.5 eV": 54, "0.75 eV": 33, "1 eV": 22, "1.25 eV": 16, "1.5 eV": 16, "2 eV": 15, "3 eV": 14, "5 eV": 6.8}, "colour_CIELAB": {"L*": 76, "a*": -4, "b*": -7, "C*": 9}, "sunlight_absorbed_by_an_opaque_piece_percent": 43, "daylight_through_a_10_nm_film_percent": 22, "width_of_hyperbolic_range_eV": 0.0, "absorption_of_a_small_sphere_in_water_um2_per_um3": {"400 to 700 nm": 13, "700 to 1350 nm": 7.4}, "mean_interband_ε2_from_800_to_2500_nm": 26}, "ground_state": {"method": "r²SCAN", "program": "dft", "energy_above_hull_meV_per_atom": 16, "magnetic_order": "none"}, "notes_on_the_results": {"notes": ["The free electrons' plasma energy is 4.54 eV (4.6 across c and 4.5 along c). The mean ε₁ first rises through zero at 1.40 eV, but with an ε₂ of 16 that is too damped to count as a plasmon. The lowest zero that is sharp, or has little loss, is the plasmon at 8.38 eV.", "Up to 8 eV, the mean ε₂ of the transitions between bands has a local peak of 25 at 2.4 eV. It is already over 1 at 0.3 eV, the lowest energy that is looked at, so no onset is given. A clear window, in which it stays under 1 just above the plasmon, is looked for only where the plasmon lies under 5 eV.", "Between 0.5 and 5 eV, a small sphere of it in water absorbs with its most prominent peak at 1.94 eV, where its cross-section for each volume is 11 μm² per μm³ and ε is 4.3 + 15i. By 5 eV that cross-section has risen further, to 75. The sphere's plasmon needs ε₁ near −3.5 and a small ε₂.", "From 1.39 eV to 1.45 eV, ε₁ is negative for one polarisation and positive for another. But to count as hyperbolic it has to be larger in size than ε₂ in both, and no such range is 0.05 eV wide. Within that stretch it comes nearest at 1.41 eV, where ε is 0.76 + 16i across c and −0.94 + 18i along c."]}, "run_times": {"this_property": ["r²SCAN single point with independent-particle optics (8 atoms, 486 k-points, 141 bands, k·p interpolation between the k-points): 1.9 min on 4 vCPUs (AMD EPYC)."]}}